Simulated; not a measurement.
{"formula": "Ti4Ta2Nb5", "space_group": "P-1", "property": "magnetic ground state among collinear orders", "method": {"name": "r²SCAN", "program": "dft", "known_error": "On metals with no moment on V to Ni or in an f shell in our tests, it told rightly whether a magnet has a net moment or is an antiferromagnet in 4 of 7, gave moments to 7 of 18 that have no magnetic order, and made weak magnets' moments several times too large. Its competing phases and elements may have used any of our builds. Put on one zero, their energies agreed within 0.13 meV per atom in nine of ten, but about one magnetic run in fifty ended in another state."}, "notes": ["The moments are spins alone, and a site's is that within a sphere whose radius is about 0.4 of its atom's shortest bond.", "A label such as Ti1 counts that element's sites, in the structure's order.", "The values with spin–orbit coupling rest on a further run, with no atom moved and the spins started along c. All the others leave it out.", "The polarisation is averaged over about 0.1 eV."], "caution": "Some of these results are doubtful; see the notes after them.", "structure": {"cell": {"a": 2.821, "b": 7.182, "c": 9.747, "alpha": 92.26, "beta": 95.15, "gamma": 97.37}, "sites": [["Ti", "2i", 0.0924, 0.8131, 0.4562], ["Ti", "2i", 0.1998, 0.634, 0.9057], ["Ta", "2i", 0.3126, 0.4544, 0.3617], ["Nb", "1a", 0, 0, 0], ["Nb", "2i", 0.363, 0.2698, 0.8194], ["Nb", "2i", 0.4498, 0.09, 0.2735]], "relaxed_in": "r²SCAN", "starting_structure": "a calculated one from the Alexandria database"}, "values": {"magnetic_order": "ferromagnetic", "kind_of_order_is_decided_in_this_method": false, "net_moment_μB_per_formula_unit": 1.96, "magnetisation_T": 0.12, "site_moments_μB": {"Ti1": 0.4, "Ti2": 0.32, "Nb1": 0.03}, "spin_polarisation_at_fermi_level_percent": 11, "with_spin_orbit": {"sizes_of_spin_moments_μB": {"Ti": 0.36}, "net_spin_moment_μB_per_formula_unit": 2.01}, "without_it_on_the_same_k_points": {"sizes_of_spin_moments_μB": {"Ti": 0.37}, "net_spin_moment_μB_per_formula_unit": 2.04}, "list_of_orders": [{"order": "parallel spins", "energy_meV_per_magnetic_atom": 0}, {"order": "spins opposed in none of the Ti2–Ti2 pairs at 2.91 Å, all of the Ti1–Ti1 pairs at 2.91 Å and none at 4.59 Å", "energy_meV_per_magnetic_atom": 1.7}, {"order": "spins opposed in all of the Ti2–Ti2 pairs at 2.91 Å, none of the Ti1–Ti1 pairs at 2.91 Å and none at 4.59 Å", "energy_meV_per_magnetic_atom": 2.1}]}, "ground_state": {"method": "r²SCAN", "program": "dft", "energy_above_hull_meV_per_atom": 42}, "notes_on_the_results": {"notes": ["By their coarse meshes of k-points, the list's energies can be several meV off.", "The magnetic order is undecided, since the lowest states are too close to rank with confidence. One of them has opposed spins and no net moment, and the values are for another. DFT often gives a metal weak moments that the real one lacks, so this one's may not be real.", "No state is clearly lower than this one, of those found from 36 collinear starts. The list's distances and energies, per Ti, are from rougher runs with fewer k-points, on the structure relaxed from parallel spins. With the two compared states relaxed and with the full k-points, the best other state lies 0.1 meV per Ti lower. That is so slight that parallel spins are shown by convention. The list leaves out further states, from +2.1 up."]}}